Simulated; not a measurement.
{"series": "A molecule breaks one of a surface atom's bonds (the etchant: H₂O; the proton's relay: H₂O; the surface: amorphous SiO₂ with 1.4 free OH per nm²; the site: 1; the atom's end groups at first: (OH); the kind of bond: one to the solid; the earlier steps' gas: H₂O)", "what_changes": "the number of earlier steps on that atom", "about": "These values are gathered from the members' own records, and the series may have further members that aren't given here. A pair of members is compared in the methods that have both. The methods disagree on it if two put it in opposite orders, each by more than any stated margin, and it's otherwise too close to tell if one is within that margin. Signs are counted likewise. A percentage is null where the mean size is within the margin. Agreement between methods doesn't show that they're right.", "quantities": [{"quantity": "the barrier from the lowest earlier minimum on the surface to the saddle, in eV"}, {"quantity": "the largest rise on the whole way from the reactants to the products, any desorption included, in eV"}, {"quantity": "the saddle's energy from the gas, in eV", "methods_and_checks": ["Plane-wave PAW DFT on slabs in VASP 6.6.1, with no zero-point terms. A learned potential proposed the structures, r²SCAN+rVV10 converged them, and any other method is a single point on those. Where 17 saddles from the same search were set against experiments, mostly for small molecules on silicon and metals, r²SCAN+rVV10's energy from the gas was off by 0.38 eV on average (70% of their mean size), and too low in 16. Against seven measured activation energies of eliminations from silanes, halodisilanes and germanes in the gas, r²SCAN+rVV10 with zero-point terms was off by 0.18 eV on average (8%), and missed our mark on the changes between like reactions (0.28 eV off, or about 100% of their mean size). On those molecules ωB97M-V (7%) and CCSD(T) (5%) met our marks. The highest step of one atom's removal didn't predict the measured activation energies of eight whole etches of Si and SiO₂, and missed our mark. Three of those, all by halogens or their atoms, had a stage for which no path to a stable product was found, and the other five were off by 0.8 eV on average (about 80%). These checks, and any counts of repeated searches, are from calculations in our DFT code, another code. The quickest 26 of 28 steps that were searched afresh in both codes had the same sort of outcome, though in one a search found only a part of the path. Their r²SCAN+rVV10 barriers and other energies differed by a mean 0.018 eV (under 2%), and by at most 0.05 eV but for two reaction energies (0.13 and 0.28 eV), whose searches probably found different products. The other 2 weren't compared. RPBE has no dispersion term, so can put a state that dispersion binds, as it does a large adsorbed molecule, far too high. The methods' agreement is therefore also counted without it. A value “on a cluster” is a hybrid's on the slab, corrected to the named method on a cluster that is cut from it, and so isn't independent of that hybrid's."], "agreement": {"margin": 0.03, "all methods but RPBE and ωB97M-V on a cluster and CCSD(T) on a cluster": {"on_each_pair's_order": {"agree": 3, "disagree": 0}}, "all methods": {"on_each_pair's_order": {"agree": 3, "disagree": 0}}, "HSE06-D3(BJ) against r²SCAN+rVV10": {"on_each_pair's_order": {"agree": 3, "disagree": 0}, "mean_difference": 0.22, "mean_absolute_difference_as_percent_of_the_mean_size": 46.5}, "rev-vdW-DF2 against r²SCAN+rVV10": {"on_each_pair's_order": {"agree": 3, "disagree": 0}, "mean_difference": 0.123, "mean_absolute_difference_as_percent_of_the_mean_size": 26.1}, "RPBE against r²SCAN+rVV10": {"on_each_pair's_order": {"agree": 3, "disagree": 0}, "mean_difference": 1.12, "mean_absolute_difference_as_percent_of_the_mean_size": 235.9}, "ωB97M-V on a cluster against r²SCAN+rVV10": {"on_each_pair's_order": {"agree": 3, "disagree": 0}, "mean_difference": 0.247, "mean_absolute_difference_as_percent_of_the_mean_size": 52.1}}}, {"quantity": "the adsorption energy, in eV"}, {"quantity": "the reaction energy, in eV", "methods_and_checks": ["Plane-wave PAW DFT on slabs in VASP 6.6.1, with no zero-point terms. A learned potential proposed the structures, r²SCAN+rVV10 converged them, and any other method is a single point on those. Where 17 saddles from the same search were set against experiments, mostly for small molecules on silicon and metals, r²SCAN+rVV10's energy from the gas was off by 0.38 eV on average (70% of their mean size), and too low in 16. Against seven measured activation energies of eliminations from silanes, halodisilanes and germanes in the gas, r²SCAN+rVV10 with zero-point terms was off by 0.18 eV on average (8%), and missed our mark on the changes between like reactions (0.28 eV off, or about 100% of their mean size). On those molecules ωB97M-V (7%) and CCSD(T) (5%) met our marks. The highest step of one atom's removal didn't predict the measured activation energies of eight whole etches of Si and SiO₂, and missed our mark. Three of those, all by halogens or their atoms, had a stage for which no path to a stable product was found, and the other five were off by 0.8 eV on average (about 80%). These checks, and any counts of repeated searches, are from calculations in our DFT code, another code. The quickest 26 of 28 steps that were searched afresh in both codes had the same sort of outcome, though in one a search found only a part of the path. Their r²SCAN+rVV10 barriers and other energies differed by a mean 0.018 eV (under 2%), and by at most 0.05 eV but for two reaction energies (0.13 and 0.28 eV), whose searches probably found different products. The other 2 weren't compared. RPBE has no dispersion term, so can put a state that dispersion binds, as it does a large adsorbed molecule, far too high. The methods' agreement is therefore also counted without it. A value “on a cluster” is a hybrid's on the slab, corrected to the named method on a cluster that is cut from it, and so isn't independent of that hybrid's."]}]}